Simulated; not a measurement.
{"series": "Ions by the loss of X from MoClX (X doubly bound), in the gas", "what_changes": "the ligand X", "about": "These values are gathered from the members' own records, and the series may have further members that aren't given here. A pair of members is compared in the methods that have both. The methods disagree on it if two put it in opposite orders, each by more than any stated margin, and it's otherwise too close to tell if one is within that margin. Signs are counted likewise. A percentage is null where the mean size is within the margin. Agreement between methods doesn't show that they're right.", "quantities": [{"quantity": "the threshold at 0 K of dissociative attachment, with the electron on what is lost, in eV", "methods_and_checks": ["A threshold is the least energy that an electron has to bring for the parts at rest, with no barrier or resonance calculated, and a negative one means that the step gives out energy. Single points in PySCF, in a triple-zeta basis with diffuse functions (quadruple zeta for CCSD(T)), on ωB97X-D3(BJ) structures, with a shared spin–orbit shift and, unless the value is vertical, zero-point energy. A member may never have been made. Each ion has the lowest form that any start reached. Other isomers weren't searched for, and may lie lower. Thresholds of attachment aren't checked against measurements."], "members": [{"member": "e⁻ + MoOCl → MoCl + O⁻ (X = O)", "note": "ωB97M-V is 0.39 eV from CCSD(T) for this value, so the main value is unsure.", "ωB97M-V": 4.59, "PBE0-D3(BJ)": 4.59, "r²SCAN-D4": 4.8, "B2GP-PLYP-D3(BJ)": 5.03, "CCSD(T)": 4.97}, {"member": "e⁻ + MoSCl → MoCl + S⁻ (X = S)", "note": "ωB97M-V is 0.36 eV from CCSD(T) for this value, so the main value is unsure.", "ωB97M-V": 2.12, "PBE0-D3(BJ)": 2.24, "r²SCAN-D4": 2.39, "B2GP-PLYP-D3(BJ)": 2.49, "CCSD(T)": 2.47}, {"member": "e⁻ + Mo(NtBu)Cl → MoCl + NtBu⁻ (X = NtBu, tert-butylimido)", "note": "ωB97M-V is 0.45 eV from CCSD(T) for this value, so the main value is unsure.", "ωB97M-V": 4.21, "PBE0-D3(BJ)": 4.28, "r²SCAN-D4": 4.27, "B2GP-PLYP-D3(BJ)": 4.7, "CCSD(T)": 4.66}], "agreement": {"margin": 0.05, "all methods": {"on_each_member's_sign": {"agree": 3, "disagree": 0}, "on_each_pair's_order": {"agree": 3, "disagree": 0}}, "PBE0-D3(BJ) against ωB97M-V": {"on_each_member's_sign": {"agree": 3, "disagree": 0}, "on_each_pair's_order": {"agree": 3, "disagree": 0}, "mean_difference": 0.0633, "mean_absolute_difference_as_percent_of_the_mean_size": 1.7, "mean_absolute_difference_in_changes_between_members_as_percent_of_their_mean_size": 4.9}, "r²SCAN-D4 against ωB97M-V": {"on_each_member's_sign": {"agree": 3, "disagree": 0}, "on_each_pair's_order": {"agree": 3, "disagree": 0}, "mean_difference": 0.18, "mean_absolute_difference_as_percent_of_the_mean_size": 4.9, "mean_absolute_difference_in_changes_between_members_as_percent_of_their_mean_size": 8.5}, "B2GP-PLYP-D3(BJ) against ωB97M-V": {"on_each_member's_sign": {"agree": 3, "disagree": 0}, "on_each_pair's_order": {"agree": 3, "disagree": 0}, "mean_difference": 0.433, "mean_absolute_difference_as_percent_of_the_mean_size": 11.9, "mean_absolute_difference_in_changes_between_members_as_percent_of_their_mean_size": 4.9}, "CCSD(T) against ωB97M-V": {"on_each_member's_sign": {"agree": 3, "disagree": 0}, "on_each_pair's_order": {"agree": 3, "disagree": 0}, "mean_difference": 0.393, "mean_absolute_difference_as_percent_of_the_mean_size": 10.8, "mean_absolute_difference_in_changes_between_members_as_percent_of_their_mean_size": 4.0}}}, {"quantity": "the threshold at 0 K of dissociative ionisation, in eV", "methods_and_checks": ["A threshold is the least energy that an electron has to bring for the parts at rest, with no barrier or resonance calculated, and a negative one means that the step gives out energy. Single points in PySCF, in a triple-zeta basis with diffuse functions (quadruple zeta for CCSD(T)), on ωB97X-D3(BJ) structures, with a shared spin–orbit shift and, unless the value is vertical, zero-point energy. A member may never have been made. Each ion has the lowest form that any start reached. Other isomers weren't searched for, and may lie lower. The check that follows covers only the members that are marked as within it. On 16 measured thresholds of dissociative ionisation (of halomethanes, three hydrides and three carbonyls), ωB97M-V is off by a mean of 0.25 eV (2.1%), which passes the limit of 3% that was set beforehand, as do its trends."], "members": [{"member": "e⁻ + MoOCl → MoCl⁺ + O + 2 e⁻ (X = O)", "note": "ωB97M-V is 0.46 eV from CCSD(T) for this value, so the main value is unsure. CCSD(T) is unsure, since its triples move it by 0.74 eV for this value.", "ωB97M-V": 14.05, "PBE0-D3(BJ)": 14.1, "r²SCAN-D4": 14.6, "B2GP-PLYP-D3(BJ)": 14.44, "CCSD(T)": 14.5}, {"member": "e⁻ + MoSCl → MoCl⁺ + S + 2 e⁻ (X = S)", "note": "ωB97M-V is 0.40 eV from CCSD(T) for this value, so the main value is unsure. CCSD(T) is unsure, since its triples move it by 0.64 eV for this value.", "ωB97M-V": 12.24, "PBE0-D3(BJ)": 12.45, "r²SCAN-D4": 12.83, "B2GP-PLYP-D3(BJ)": 12.53, "CCSD(T)": 12.64}, {"member": "e⁻ + Mo(NtBu)Cl → MoCl⁺ + NtBu + 2 e⁻ (X = NtBu, tert-butylimido)", "note": "ωB97M-V is 0.64 eV from CCSD(T) for this value, so the main value is unsure. CCSD(T) is unsure, since its triples move it by 0.66 eV for this value.", "ωB97M-V": 12.48, "PBE0-D3(BJ)": 12.62, "r²SCAN-D4": 12.87, "B2GP-PLYP-D3(BJ)": 12.98, "CCSD(T)": 13.13}], "agreement": {"margin": 0.05, "all methods": {"on_each_member's_sign": {"agree": 3, "disagree": 0}, "on_each_pair's_order": {"agree": 2, "disagree": 0, "too_close_to_tell": 1}}, "PBE0-D3(BJ) against ωB97M-V": {"on_each_member's_sign": {"agree": 3, "disagree": 0}, "on_each_pair's_order": {"agree": 3, "disagree": 0}, "mean_difference": 0.133, "mean_absolute_difference_as_percent_of_the_mean_size": 1.0, "mean_absolute_difference_in_changes_between_members_as_percent_of_their_mean_size": 8.8}, "r²SCAN-D4 against ωB97M-V": {"on_each_member's_sign": {"agree": 3, "disagree": 0}, "on_each_pair's_order": {"agree": 2, "disagree": 0, "too_close_to_tell": 1}, "mean_difference": 0.51, "mean_absolute_difference_as_percent_of_the_mean_size": 3.9, "mean_absolute_difference_in_changes_between_members_as_percent_of_their_mean_size": 11.0}, "B2GP-PLYP-D3(BJ) against ωB97M-V": {"on_each_member's_sign": {"agree": 3, "disagree": 0}, "on_each_pair's_order": {"agree": 3, "disagree": 0}, "mean_difference": 0.393, "mean_absolute_difference_as_percent_of_the_mean_size": 3.0, "mean_absolute_difference_in_changes_between_members_as_percent_of_their_mean_size": 11.6}, "CCSD(T) against ωB97M-V": {"on_each_member's_sign": {"agree": 3, "disagree": 0}, "on_each_pair's_order": {"agree": 3, "disagree": 0}, "mean_difference": 0.5, "mean_absolute_difference_as_percent_of_the_mean_size": 3.9, "mean_absolute_difference_in_changes_between_members_as_percent_of_their_mean_size": 13.8}}}, {"quantity": "the threshold at 0 K of dissociative attachment, with the electron on what remains, in eV", "methods_and_checks": ["A threshold is the least energy that an electron has to bring for the parts at rest, with no barrier or resonance calculated, and a negative one means that the step gives out energy. Single points in PySCF, in a triple-zeta basis with diffuse functions (quadruple zeta for CCSD(T)), on ωB97X-D3(BJ) structures, with a shared spin–orbit shift and, unless the value is vertical, zero-point energy. A member may never have been made. Each ion has the lowest form that any start reached. Other isomers weren't searched for, and may lie lower. Thresholds of attachment aren't checked against measurements."], "members": [{"member": "e⁻ + MoOCl → MoCl⁻ + O (X = O)", "note": "CCSD(T) is unsure, since its triples move it by 0.72 eV for this value. The quintet of MoCl⁻ lies too close to its septet to be sure of its spin.", "ωB97M-V": 4.93, "PBE0-D3(BJ)": 4.82, "r²SCAN-D4": 5.11, "B2GP-PLYP-D3(BJ)": 5.33, "CCSD(T)": 5.13}, {"member": "e⁻ + MoSCl → MoCl⁻ + S (X = S)", "note": "CCSD(T) is unsure, since its triples move it by 0.63 eV for this value. The quintet of MoCl⁻ lies too close to its septet to be sure of its spin.", "ωB97M-V": 3.13, "PBE0-D3(BJ)": 3.17, "r²SCAN-D4": 3.35, "B2GP-PLYP-D3(BJ)": 3.42, "CCSD(T)": 3.27}, {"member": "e⁻ + Mo(NtBu)Cl → MoCl⁻ + NtBu (X = NtBu, tert-butylimido)", "note": "ωB97M-V is 0.39 eV from CCSD(T) for this value, so the main value is unsure. CCSD(T) is unsure, since its triples move it by 0.65 eV for this value. Its own record has more doubts.", "ωB97M-V": 3.37, "PBE0-D3(BJ)": 3.35, "r²SCAN-D4": 3.38, "B2GP-PLYP-D3(BJ)": 3.87, "CCSD(T)": 3.76}], "agreement": {"margin": 0.05, "all methods": {"on_each_member's_sign": {"agree": 3, "disagree": 0}, "on_each_pair's_order": {"agree": 2, "disagree": 0, "too_close_to_tell": 1}}, "PBE0-D3(BJ) against ωB97M-V": {"on_each_member's_sign": {"agree": 3, "disagree": 0}, "on_each_pair's_order": {"agree": 3, "disagree": 0}, "mean_difference": -0.03, "mean_absolute_difference_as_percent_of_the_mean_size": 1.5, "mean_absolute_difference_in_changes_between_members_as_percent_of_their_mean_size": 8.3}, "r²SCAN-D4 against ωB97M-V": {"on_each_member's_sign": {"agree": 3, "disagree": 0}, "on_each_pair's_order": {"agree": 2, "disagree": 0, "too_close_to_tell": 1}, "mean_difference": 0.137, "mean_absolute_difference_as_percent_of_the_mean_size": 3.6, "mean_absolute_difference_in_changes_between_members_as_percent_of_their_mean_size": 11.7}, "B2GP-PLYP-D3(BJ) against ωB97M-V": {"on_each_member's_sign": {"agree": 3, "disagree": 0}, "on_each_pair's_order": {"agree": 3, "disagree": 0}, "mean_difference": 0.397, "mean_absolute_difference_as_percent_of_the_mean_size": 10.4, "mean_absolute_difference_in_changes_between_members_as_percent_of_their_mean_size": 11.7}, "CCSD(T) against ωB97M-V": {"on_each_member's_sign": {"agree": 3, "disagree": 0}, "on_each_pair's_order": {"agree": 3, "disagree": 0}, "mean_difference": 0.243, "mean_absolute_difference_as_percent_of_the_mean_size": 6.4, "mean_absolute_difference_in_changes_between_members_as_percent_of_their_mean_size": 13.9}}}]}